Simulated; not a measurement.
{"formula": "LiBa4CuO4(CO3)2", "space_group": "I-42m", "property": "infrared spectrum", "method": {"name": "r²SCAN, from the harmonic vibrations at Γ and the Born charges", "program": "dft", "known_error": "In our tests of r²SCAN on 200 measured infrared and Raman lines of 41 crystals, half of the frequencies were within 1.6% and nine in ten within 7%, soft ones worst, but no intensity was compared with a measurement."}, "notes": ["By symmetry, the optical modes are 7A1 + 3B1, seen in Raman spectra alone; 8B2 + 15E, seen in both Raman and infrared spectra; and 3A2, seen in neither.", "Only a few kinds of bond are examined in naming a mode's motion, so it may also stretch others.", "The lines are at their harmonic, transverse frequencies. Stability away from Γ wasn't calculated. Intensities are areas, averaged over directions and for a mole of the formula as it's written. A relative one has the largest as 100, and is null where symmetry forbids the line. Brackets give the direction of the field that is absorbed. Only the main shares of the kinetic energy are given.", "The remaining notes are on the crystal's structure and ground state.", "In our tests on oxides and fluorides of Cu or Ag that is beyond divalent, the gap in r²SCAN was typically 45 to 65% narrower than HSE06's, which may itself be too wide."], "caution": "Some of these results are doubtful; see the notes after them.", "values": {"infrared_active_lines": 23, "strongest_line_cm-1": 1405, "its_intensity_km_per_mol": 2977, "total_intensity_km_per_mol": 11633, "highest_polar_longitudinal_frequency_cm-1": 1485, "lines": [{"frequency_cm-1": 62, "symmetry": "E (⊥ c)", "relative_intensity": 1, "raman_active": true, "kinetic_energy": "O 77%, Ba 19%", "motion": "turns CO₃ groups"}, {"frequency_cm-1": 79, "symmetry": "E (⊥ c)", "relative_intensity": 15, "raman_active": true, "kinetic_energy": "Ba 60%, Li 22%"}, {"frequency_cm-1": 81, "symmetry": "E (⊥ c)", "relative_intensity": 0, "raman_active": true, "kinetic_energy": "Ba 86%"}, {"frequency_cm-1": 99, "symmetry": "A2", "relative_intensity": null, "raman_active": false, "kinetic_energy": "Ba 99%"}, {"frequency_cm-1": 110, "symmetry": "B1", "relative_intensity": null, "raman_active": true, "kinetic_energy": "Ba 88%"}, {"frequency_cm-1": 114, "symmetry": "E (⊥ c)", "relative_intensity": 2, "raman_active": true, "kinetic_energy": "Ba 88%"}, {"frequency_cm-1": 138, "symmetry": "B2 (∥ c)", "relative_intensity": 25, "raman_active": true, "kinetic_energy": "O 57%, Ba 26%", "motion": "shifts CO₃ groups"}, {"frequency_cm-1": 145, "symmetry": "A1", "relative_intensity": null, "raman_active": true, "kinetic_energy": "O 82%, C 18%", "motion": "shifts CO₃ groups"}, {"frequency_cm-1": 152, "symmetry": "E (⊥ c)", "relative_intensity": 41, "raman_active": true, "kinetic_energy": "Ba 45%, O 26%, Cu 23%"}, {"frequency_cm-1": 166, "symmetry": "B1", "relative_intensity": null, "raman_active": true, "kinetic_energy": "O 88%", "motion": "turns CO₃ groups"}, {"frequency_cm-1": 168, "symmetry": "A1", "relative_intensity": null, "raman_active": true, "kinetic_energy": "Ba 100%"}, {"frequency_cm-1": 172, "symmetry": "E (⊥ c)", "relative_intensity": 18, "raman_active": true, "kinetic_energy": "O 74%", "motion": "shifts CO₃ groups"}, {"frequency_cm-1": 186, "symmetry": "E (⊥ c)", "relative_intensity": 0, "raman_active": true, "kinetic_energy": "O 82%"}, {"frequency_cm-1": 187, "symmetry": "B2 (∥ c)", "relative_intensity": 0, "raman_active": true, "kinetic_energy": "Cu 67%, O 19%"}, {"frequency_cm-1": 201, "symmetry": "E (⊥ c)", "relative_intensity": 0, "raman_active": true, "kinetic_energy": "O 82%"}, {"frequency_cm-1": 213, "symmetry": "E (⊥ c)", "relative_intensity": 8, "raman_active": true, "kinetic_energy": "Li 56%, O 22%"}, {"frequency_cm-1": 226, "symmetry": "A2", "relative_intensity": null, "raman_active": false, "kinetic_energy": "O 100%"}, {"frequency_cm-1": 237, "symmetry": "E (⊥ c)", "relative_intensity": 0, "raman_active": true, "kinetic_energy": "O 95%"}, {"frequency_cm-1": 242, "symmetry": "A1", "relative_intensity": null, "raman_active": true, "kinetic_energy": "O 100%"}, {"frequency_cm-1": 251, "symmetry": "A2", "relative_intensity": null, "raman_active": false, "kinetic_energy": "O 99%", "motion": "turns CO₃ groups"}, {"frequency_cm-1": 292, "symmetry": "B2 (∥ c)", "relative_intensity": 2, "raman_active": true, "kinetic_energy": "Li 86%"}, {"frequency_cm-1": 386, "symmetry": "B2 (∥ c)", "relative_intensity": 26, "raman_active": true, "kinetic_energy": "O 81%"}, {"frequency_cm-1": 404, "symmetry": "E (⊥ c)", "relative_intensity": 18, "raman_active": true, "kinetic_energy": "O 85%"}, {"frequency_cm-1": 458, "symmetry": "B2 (∥ c)", "relative_intensity": 0, "raman_active": true, "kinetic_energy": "O 100%", "motion": "stretches Cu–O"}, {"frequency_cm-1": 462, "symmetry": "B1", "relative_intensity": null, "raman_active": true, "kinetic_energy": "O 100%"}, {"frequency_cm-1": 572, "symmetry": "E (⊥ c)", "relative_intensity": 27, "raman_active": true, "kinetic_energy": "O 66%, Cu 31%", "motion": "stretches Cu–O"}, {"frequency_cm-1": 580, "symmetry": "A1", "relative_intensity": null, "raman_active": true, "kinetic_energy": "O 100%", "motion": "stretches Cu–O"}, {"frequency_cm-1": 672, "symmetry": "A1", "relative_intensity": null, "raman_active": true, "kinetic_energy": "O 91%", "motion": "bends CO₃ groups"}, {"frequency_cm-1": 675, "symmetry": "B2 (∥ c)", "relative_intensity": 0, "raman_active": true, "kinetic_energy": "O 92%", "motion": "bends CO₃ groups"}, {"frequency_cm-1": 692, "symmetry": "E (⊥ c)", "relative_intensity": 0, "raman_active": true, "kinetic_energy": "O 92%", "motion": "bends CO₃ groups"}, {"frequency_cm-1": 862, "symmetry": "E (⊥ c)", "relative_intensity": 7, "raman_active": true, "kinetic_energy": "C 80%, O 20%", "motion": "bends CO₃ groups"}, {"frequency_cm-1": 1075, "symmetry": "B2 (∥ c)", "relative_intensity": 0, "raman_active": true, "kinetic_energy": "O 100%", "motion": "stretches C–O symmetrically"}, {"frequency_cm-1": 1077, "symmetry": "A1", "relative_intensity": null, "raman_active": true, "kinetic_energy": "O 100%", "motion": "stretches C–O symmetrically"}, {"frequency_cm-1": 1404, "symmetry": "A1", "relative_intensity": null, "raman_active": true, "kinetic_energy": "C 73%, O 27%", "motion": "stretches C–O antisymmetrically"}, {"frequency_cm-1": 1405, "symmetry": "B2 (∥ c)", "relative_intensity": 100, "raman_active": true, "kinetic_energy": "C 72%, O 28%", "motion": "stretches C–O antisymmetrically"}, {"frequency_cm-1": 1457, "symmetry": "E (⊥ c)", "relative_intensity": 98, "raman_active": true, "kinetic_energy": "C 73%, O 27%", "motion": "stretches C–O antisymmetrically"}]}, "structure": {"cell": {"a": 5.761, "c": 15.256}, "sites": [["Li", "2a", 0, 0, 0], ["Ba", "8h", 0, 0.5, 0.1178], ["Cu", "2b", 0, 0, 0.5], ["C", "4e", 0, 0, 0.2262], ["O", "4e", 0, 0, 0.1409], ["O", "8i", 0.1381, 0.1381, 0.2666], ["O", "8i", 0.2269, 0.2269, 0.5015]], "relaxed_in": "r²SCAN", "starting_structure": "a calculated one from the Materials Project"}, "ground_state": {"method": "r²SCAN", "program": "dft", "energy_above_hull_meV_per_atom": 0, "magnetic_order": "none"}, "notes_on_the_results": {"notes": ["The second strongest line, at 1457 cm⁻¹, is 98% as strong as the strongest, so a small error could make them change places.", "The Born charges, as means over directions and each element's atoms, are 1.53 for Li, 2.69 for Ba, 1.08 for Cu, 2.27 for C and −1.79 for O. A line's dipole needn't follow from the mean Born charges, since their principal values run from 0.02 to 1.62 for Cu, from 0.29 to 3.28 for C and from −2.71 to −1.12 for O."]}, "run_times": {"this_property": ["r²SCAN DFPT Γ-point phonons, permittivity and Born charges with their ground state (18 atoms, 75 k-points, further k-points of its own for the field's response): 60 s on 16 vCPUs (AMD EPYC)."]}}